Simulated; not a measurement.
{"formula": "MnAuSb", "space_group": "F-43m", "property": "dilute substitutional solute", "of": {"solute": "Sn"}, "method": {"name": "r²SCAN supercell, relaxed in a fixed cell and corrected for its strain", "program": "dft", "known_error": "In pure non-magnetic metals, plain r²SCAN missed 22 measured heats of solution by 0.13 eV on average and up to 0.5, 32 changes of volume by 0.6 Å³ and up to 3.8, with transition metals' the worst, and 18 bindings with a vacancy by 0.07 eV and up to 0.2, and all three heats at saturation were 0.3 to 0.7 eV too high; no compound was checked; no magnet was checked in this functional."}, "notes": ["One atom of Sn took the place of one of Sb or Mn or Au in an antiferromagnetic supercell of 60 atoms that repeats every 12.0 Å, and the atoms were relaxed in the fixed cell. Each of three unlike sites was calculated.", "The values leave out spin–orbit coupling.", "The remaining notes are on the crystal's structure and ground state.", "r²SCAN can give a metal moments that are too large, or that the real one lacks, and can choose the wrong order.", "r²SCAN's large moments on Mn made several metals' volumes over 5% too large in our tests."], "caution": "Some of these results are doubtful; see the notes after them.", "structure": {"cell": {"a": 6.415}, "sites": [["Mn", "4a", 0, 0, 0], ["Au", "4c", 0.25, 0.25, 0.25], ["Sb", "4b", 0.5, 0.5, 0.5]], "relaxed_in": "r²SCAN", "starting_structure": "a measured one from the Crystallography Open Database"}, "values": {"replaces": "Sb", "heat_of_solution_from_its_element_eV": -0.37, "chemical_potential_of_the_replaced_atom_for_that_heat_from_its_element_eV": 0.0, "heat_of_solution_at_saturation_eV": -0.26, "change_of_volume_Å3_per_solute_atom": -1.7}, "ground_state": {"method": "r²SCAN", "program": "dft", "energy_above_hull_meV_per_atom": 35, "magnetic_order": "antiferromagnetic"}, "notes_on_the_results": {"notes": ["Its heat of solution on Sb is −0.37 eV, counted from grey Sn (space group Fd-3m), so dissolving it gives off heat. By these energies the host lies above a mixture of other phases, and so can't grow in equilibrium. The conditions that those would set stand in for its growth, with a chemical potential, counted from the element at 0 K, of 0.00 eV for Sb. The heat would be 0.65 eV on Mn and 2.45 eV on Au. At saturation the heat on Sb is −0.26 eV, with chemical potentials, counted from the elements at 0 K, of −0.11 eV for Sn and 0.00 eV for Sb, in equilibrium with elemental Sb, solid Mn₂Au₃ from Alexandria, solid MnSb from the Materials Project and solid AuSnSb (structure by analogy). That heat depends on how stable solid Mn₂Au₃ and solid AuSnSb really are, for which only a predicted structure was used. With little or no cost even then, it may dissolve far beyond the dilute limit, or form a compound that isn't listed. The host lies 35 meV per atom above its competing phases of other formulas, and is taken as level with them for the chemical potentials, which is a convention: setting them by the host and some of those phases could move a heat by many times that much. r²SCAN puts grey tin about 0.1 eV too low beside the metal, which raises a heat that is counted from it.", "With the Sn on Sb, relaxing moves the nearest atoms: 4 Au by 0.01 Å inwards; 6 Mn by 0.05 Å inwards. The Sn stays on the site, and as nearest neighbours has 4 Au at 2.76 Å and 6 Mn at 3.14 to 3.19 Å. By the cell's stress and the host's bulk modulus, each atom of Sn would shrink the crystal by 1.7 Å³, or 8% of a mean atom's volume. The Sn has next to no moment.", "On Mn the Sn would change the volume by +14.4 Å³, and has 4 Au at 2.85 Å and 6 Sb at 3.29 to 3.32 Å. On Au it would change the volume by +13.8 Å³, ends 1.04 Å off the site, and has 2 Mn at 2.69 to 2.78 Å and 3 Sb at 2.88 to 2.96 Å.", "No site between the atoms was calculated. Each cell was relaxed again after the Sn had been pushed 0.3 Å off its place, so that no symmetry could hold it. That lowered the cell's energy by 0.18 eV for the lone Sn on Au, and the results above are for that form. A lower form may still have been missed. Zero-point motion and the entropy of vibrations are left out.", "The remaining notes are on the crystal's structure and ground state.", "In its magnetic order, a distortion strains the crystal by up to 0.9%, which is averaged out in the structure that is given."]}, "run_times": {"this_property": ["Choice of a supercell: 2 s on 16 vCPUs (AMD EPYC).", "r²SCAN single point, 7 runs (spin-polarised): from 78 s (12 atoms, 480 k-points) to 9.1 min (60 atoms, 96 k-points) on 16 vCPUs, summing to 31 min.", "r²SCAN relaxation in a fixed cell, 10 runs (60 atoms, 3×3×3 k-mesh, spin-polarised): from 1.8 min (4 steps) to 12 min (10 steps) on 16 vCPUs (AMD EPYC), summing to 53 min.", "Together these used 22 vCPU-hours.", "Its runs, timed or not, include those on the perfect crystal, but not any shared ones behind its elements' energies and its competing phases."]}}